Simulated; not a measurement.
{"formula": "C4H6ClCuN10", "space_group": "P2/c", "property": "Seebeck coefficient against doping and temperature", "of": {"carriers": "electrons"}, "method": {"name": "Boltzmann equation at a constant relaxation time, on r²SCAN's bands with spin–orbit coupling and without rVV10", "program": "The DFT code and BoltzTraP2 26.3.1", "known_error": "In our tests on 18 doped crystals with gaps under 1 eV in r²SCAN, it missed 76 measured coefficients by 24 μV/K in the median, and nine in ten by under 100. Our checks add no k-points between the lines that a note describes, so a value can occasionally be off by several times what they show, above all where many bands cross near an edge, as in a supercell."}, "notes": ["The undoped values hang on the gap, and the coefficient above all on the assumption that electrons and holes have the same relaxation time.", "Each mass is that of one parabolic band with as many electrons and the same conductivity or Seebeck coefficient. Those are of the electrons alone, and count the undoped crystal's own among them.", "While one sign of carrier conducts, the coefficient depends on how the relaxation time changes with energy, and not on its length. The second set of values has scattering in proportion to the density of states, which in doped crystals missed measurements by more, nearly always falling short, and sometimes had the wrong sign.", "Doping only moves the Fermi level in the static crystal's bands, which is crude at 10²¹ per cm³. Phonon drag and polarons are left out, and whether the crystal can be so doped or so heated isn't calculated.", "The remaining notes are on the crystal's structure and ground state.", "r²SCAN+rVV10 puts Cu's and Ag's filled d levels too high, so such a compound's gap is typically 0.6 to 1.1 eV too narrow, and can close."], "caution": "Some of these results are doubtful; see the notes after them.", "values": {"net_doping_per_cm3": [1e+18, 1e+19, 1e+20, 1e+21], "seebeck_coefficient_microvolt_per_K": {"300 K": [-656, -501, -304, -109], "600 K": [212, 131, -261, -142], "900 K": [180, 174, 96, -122]}, "seebeck_coefficient_with_scattering_by_density_of_states_microvolt_per_K": {"300 K": [-623, -468, -271, -80], "600 K": [300, 235, -205, -123], "900 K": [241, 237, 183, -90]}, "seebeck_coefficient_by_axis_microvolt_per_K": {"best conducting": {"300 K": [-644, -515, -318, -125], "600 K": [280, 212, -238, -152], "900 K": [218, 212, 146, -119]}, "second": {"300 K": [-678, -481, -282, -77], "600 K": [-402, -403, -316, -114], "900 K": [-224, -227, -238, -129]}, "third": {"300 K": [-650, -464, null, null], "600 K": [null, null, null, null], "900 K": [null, null, null, null]}}, "conductivity_over_relaxation_time_1e18_per_ohm_m_s": {"300 K": [0.0032, 0.03, 0.3, 2.3], "600 K": [0.12, 0.11, 0.2, 1.5], "900 K": [0.58, 0.57, 0.51, 1.1]}, "conductivity_over_relaxation_time_by_axis_1e18_per_ohm_m_s": {"best conducting": {"300 K": [0.0059, 0.056, 0.55, 4.7], "600 K": [0.33, 0.29, 0.42, 3.1], "900 K": [1.6, 1.6, 1.3, 2.4]}, "second": {"300 K": [0.0033, 0.033, 0.32, 2.2], "600 K": [0.033, 0.041, 0.16, 1.2], "900 K": [0.13, 0.14, 0.18, 0.76]}, "third": {"300 K": [0.00027, 0.0026, null, null], "600 K": [null, null, null, null], "900 K": [null, null, null, null]}}, "undoped_seebeck_coefficient_microvolt_per_K": {"300 K": 252, "600 K": 220, "900 K": 181}, "undoped_seebeck_coefficient_with_scattering_by_density_of_states_microvolt_per_K": {"300 K": 278, "600 K": 307, "900 K": 242}, "undoped_seebeck_coefficient_by_axis_microvolt_per_K": {"best conducting": {"300 K": 436, "600 K": 286, "900 K": 218}, "second": {"300 K": -834, "600 K": -402, "900 K": -224}, "third": {"300 K": null, "600 K": null, "900 K": null}}, "undoped_conductivity_over_relaxation_time_1e18_per_ohm_m_s": {"300 K": 0.001, "600 K": 0.12, "900 K": 0.58}, "undoped_conductivity_over_relaxation_time_by_axis_1e18_per_ohm_m_s": {"best conducting": {"300 K": 0.0026, "600 K": 0.33, "900 K": 1.6}, "second": {"300 K": 0.00041, "600 K": 0.033, "900 K": 0.13}, "third": {"300 K": null, "600 K": null, "900 K": null}}, "undoped_carriers_of_each_sign_per_cm3": {"300 K": 1.2e+17, "600 K": 2e+19, "900 K": 1.3e+20}, "fermi_level_above_the_conduction_band_bottom_eV": {"300 K": [-0.16, -0.1, -0.04, 0.04], "600 K": [-0.22, -0.21, -0.13, 0.0], "900 K": [-0.22, -0.22, -0.19, -0.04]}, "conductivity_mass_in_electron_masses": {"300 K": [9.3, 9.3, 9.5, 12], "600 K": [16, 16, 16, 19], "900 K": [24, 24, 24, 28]}, "seebeck_mass_in_electron_masses": {"300 K": [5.0, 5.0, 4.9, 4.0], "600 K": [3.5, 3.5, 3.4, 2.9], "900 K": [2.5, 2.5, 2.5, 2.1]}, "highest_power_factor_over_relaxation_time_1e10_W_per_m_K2_s": {"300 K": 3.8, "600 K": 3.3, "900 K": 1.6}, "doping_at_that_power_factor_per_cm3": {"300 K": 4e+20, "600 K": 6e+20, "900 K": 1e+21}, "seebeck_coefficient_at_that_power_factor_microvolt_per_K": {"300 K": -189, "600 K": -192, "900 K": -122}, "gap_of_these_bands_eV": 0.45}, "structure": {"cell": {"a": 8.542, "b": 6.125, "c": 9.855, "beta": 107.14}, "sites": [["Cu", "2e", 0, 0.2097, 0.25], ["C", "4g", 0.1748, 0.0786, 0.9652], ["C", "4g", 0.3228, 0.4006, 0.0996], ["N", "4g", 0.0538, 0.0735, 0.0281], ["N", "4g", 0.189, 0.0409, 0.3561], ["N", "4g", 0.2987, 0.2221, 0.9991], ["N", "4g", 0.3225, 0.0341, 0.825], ["N", "4g", 0.3883, 0.1927, 0.9106], ["H", "4g", 0.2132, 0.4974, 0.5712], ["H", "4g", 0.3411, 0.3338, 0.2055], ["H", "4g", 0.4288, 0.494, 0.094], ["Cl", "2e", 0, 0.5667, 0.25]], "relaxed_in": "r²SCAN+rVV10", "starting_structure": "a measured one from the Crystallography Open Database"}, "ground_state": {"method": "r²SCAN+rVV10", "program": "dft", "energy_above_hull_meV_per_atom": 385, "magnetic_order": "none"}, "notes_on_the_results": {"notes": ["The undoped crystal's own electrons and holes change the coefficient by 10 μV/K or more up to 10¹⁸ per cm³ at 300 K, up to 10²⁰ at 600 K and up to 10²¹ at 900 K, and the second set's often at heavier doping and lower temperature too. Those values, of which some even have their sign reversed, hang on the gap, and on giving electrons and holes the same relaxation time. r²SCAN usually makes a gap too narrow.", "The electrons are so heavy that they may hop rather than move in bands, which the calculation assumes.", "The bands have a gap of 0.45 eV, against a gap of 0.45 eV without spin–orbit coupling.", "Within 0.3 eV of their bottom, the conduction bands have minima at the zone-boundary point k = (0.5, 0, 0) (one valley) and at the zone-boundary point k = (0.5, 0, −0.5) (one valley, 0.10 eV higher). Here k is in the reciprocal axes of the conventional cell. Valleys with a barrier of under 15 meV between them count as one. Where two bands cross, the interpolation can make the crossing look like a valley.", "The sums count the calculated bands' states within 1.2 eV of the band edges, with BoltzTraP2's limit on the Fermi function's argument (fd._FD_XMAX) set to 60. For the second set, our script finds the mean squared velocity at each energy in bins of 0.005 meV, on up to eight randomly shifted k-meshes.", "BoltzTraP2 interpolated the bands from 738 k-points that symmetry leaves distinct, and misses further points near the edges by about 1 meV. The crystal's lattice planes lie up to 9.4 Å apart, so each k-point near a band edge was put on a line of 16 across the zone, at right angles to those planes. As a check, the sums were repeated with lines of half as many, and with a Fourier series that is smoother from one line to the next, each time with other random shifts. That changes the given tables of Seebeck coefficients and conductivities by 5% or less, with a coefficient's size taken as at least 86 μV/K and at most 500. Any that it changes by over 5%, or doesn't give, is null, as is an axis's coefficient wherever its conductivity is. So is any mass or power factor that rests on one, or itself changes by over 10%, or whose best doping isn't settled.", "The values without an axis are for grains of all orientations side by side. In so low a symmetry the axes are the conductivity's principal ones, which are found anew at each doping and temperature. It can conduct under 5% as well along the third as it does at best, so the coefficient there is of little use, and a few carriers of the other sign can set it.", "The highest power factor is sought among the dopings of 10¹⁷ to 10²¹ per cm³ that give the coefficient the carriers' own sign, and leave the Fermi level within 0.5 eV of the gap. At 900 K it is still rising at one of those limits."]}, "run_times": {"this_property": ["r²SCAN single point, 2 runs (44 atoms): 9 s (24 k-points) and 12 s (80 k-points) on 16 vCPUs (AMD EPYC).", "r²SCAN single point with band energies, 2 runs (44 atoms, 48 k-points): 10 s (bands at 17 k-points) and 26 s (bands at 99 k-points) on 16 vCPUs (AMD EPYC).", "r²SCAN+SOC single point with band energies, 2 runs (44 atoms, 36 k-points): 83 s (bands at 28 k-points) and 3.5 min (bands at 147 k-points) on 16 vCPUs (Intel Xeon).", "r²SCAN+SOC single point with band energies, 3 runs (44 atoms, 36 k-points, bands at 199 k-points): 2.9 to 5.7 min each on 16 vCPUs (Intel Xeon), summing to 14 min.", "BoltzTraP2, band interpolation and Boltzmann transport, 3 runs (44 atoms, 11 bands): from 12 s (378 irreducible k-points) to 13 s (738 irreducible k-points) on 4 vCPUs (AMD EPYC), summing to 37 s.", "BoltzTraP2, band interpolation and search for valleys (44 atoms, 11 bands, 147 irreducible k-points): 2 s on 4 vCPUs (AMD EPYC).", "Together these used 5.3 vCPU-hours."]}}